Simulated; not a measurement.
{"formula": "Cu2MgSiSe3S", "space_group": "Cm", "property": "orbital make-up of the electronic states", "method": {"name": "r²SCAN, with Löwdin's projections of the states", "program": "our DFT code", "known_error": "In our tests on 61 crystals, our DFT code and VASP agreed within 0.05 eV on a centre and 1 point on a share nine times in ten, but another choice of orbitals often changes a share by 10 to 60% of itself, and typically moves a centre by 0.1 eV, or by 0.3 for an early metal's d and 0.7 for a metal's p."}, "notes": ["Our DFT code projects the states on free atoms' orbitals, made orthogonal by Löwdin's method, and our own script averages over energy, so counts and shares are approximate.", "A shell's centre is the mean energy of the middle 80% of its filled states, over all its element's atoms, and its marks are the means around their 10% and 90% points. Its count includes its share of the bonds, so a formally empty shell has one too.", "Energies are from the valence-band top, and states are counted down to −12 eV, or −17 for Si 3p, Se 4p and S 3p. A shell may have gaps between its marks, so its centre is a mean and needn't be a level. Weight in a distant band can pull a mark far out, and the centre too.", "The shares of the highest filled and the lowest empty state are means over any states that are degenerate with them. Those within 0.3 eV can differ, since a flatter band nearby can outweigh that state.", "These states are calculated without spin–orbit coupling, which would split Se 4p.", "The remaining notes are on the crystal's structure and ground state.", "r²SCAN puts Cu's and Ag's filled d levels too high, so such a compound's gap is typically 0.6 to 1.1 eV too narrow, and can close."], "caution": "Some of these results are doubtful; see the notes after them.", "structure": {"cell": {"a": 7.922, "b": 7.937, "c": 6.629, "beta": 126.18}, "sites": [["Cu", "4b", 0, 0.2359, 0], ["Mg", "2a", 0.4812, 0, 0.4739], ["Si", "2a", 0.9988, 0, 0.4828], ["Se", "2a", 0.6395, 0, 0.2252], ["Se", "4b", 0.1235, 0.2298, 0.7423], ["S", "2a", 0.0955, 0, 0.2384]], "relaxed_in": "r²SCAN", "starting_structure": "a calculated one from the Open Quantum Materials Database"}, "values": {"filled_shells": {"Cu 3d": {"electrons_per_atom": 9.8, "centre_eV": -1.7, "lower_mark_eV": -3.5, "upper_mark_eV": -0.6}, "Si 3p": {"electrons_per_atom": 2.2, "centre_eV": null, "lower_mark_eV": null, "upper_mark_eV": -2.6}, "Se 4p": {"electrons_per_atom": 4.9, "centre_eV": -3.65, "lower_mark_eV": -6.0, "upper_mark_eV": -0.8}, "S 3p": {"electrons_per_atom": 4.9, "centre_eV": -4.33, "lower_mark_eV": -6.6, "upper_mark_eV": -1.4}}, "shares_within_0.3_eV_of_the_valence_band_top_percent": {"Cu 3d": 51, "Se 4p": 38, "S 3p": 7, "Si 3p": 1, "the rest": 3}, "shares_within_0.3_eV_of_the_conduction_band_bottom_percent": {"Se 4p": 14, "S 3p": 3, "Cu 3d": 2, "Si 3p": 1, "the rest": 80}, "shares_of_the_highest_filled_state_percent": {"Cu 3d": 49, "Se 4p": 38, "S 3p": 10, "the rest": 2}, "shares_of_the_lowest_empty_state_percent": {"Se 4p": 9, "S 3p": 2, "Cu 3d": 1, "the rest": 87}}, "ground_state": {"method": "r²SCAN", "program": "our DFT code", "energy_above_hull_meV_per_atom": 20, "magnetic_order": "none"}, "notes_on_the_results": {"notes": ["Part of Si 3p lies far down, among the s bands, which pull its lower mark down to −13.9 eV, and can pull its centre too, which comes out at −7.09 eV, so neither is given as a value.", "The rest of the states lies in shells that aren't named, such as most elements' outer s, or in no orbital, as between the atoms. At the conduction-band bottom it is so large that the named shells are a poor description. Most metals' empty p shells aren't projected on, so their neighbours' counts and shares take in part of that weight."]}, "run_times": {"this_property": ["Our DFT code, r²SCAN single point with density of states (8 atoms, 5×5×5 k-mesh, 11×11×11 k-mesh for the density of states): 33 s on 16 vCPUs (AMD EPYC)."]}}